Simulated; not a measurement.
{"stack_from_the_bottom_up": "Mo(110) | NiAl(110), in a second orientation", "subject": "The electrical resistance and the adhesion of a clean, sharp join of two conductors, as at the floor of a via in a chip's wiring.", "series": ["Sharp joins of Mo and NiAl (what changes is their faces or their orientation, and with those the strains of the match)"], "method": {"structure": "Plane-wave PAW r²SCAN in our DFT code, at 0 K, with a smooth cutoff centred on 480 eV and no spin–orbit coupling. The slab has 165 atoms and 105 Å², with vacuum beyond it and a dipole correction. Its crystals share one plane lattice, at which each bulk was relaxed along the normal. Each lead's outer planes keep that bulk's spacing, and the upper ones move as one block. The rest was relaxed with 8 k-points in the plane and 0.2 eV of Gaussian smearing, without spin.", "search": "The learned potentials PET-MAD-XS and PET-MAD proposed forms, in 360 relaxations and short anneals. Those varied each crystal's translation and twin, and the number of each lead's atoms at its face (by whole formula units), which come from or go to its bulk. 2 of 2 independent searches ended within 0.01 J/m² of PET-MAD's lowest. r²SCAN relaxed 4 forms, and the lowest that kept both leads' crystals whole is given. The faces, their terminations and orientation, and the repeat were chosen, and not searched. The interfaces were kept sharp, so mixing and reaction weren't tried.", "resistance": "Landauer transmission at zero bias between two semi-infinite perfect crystals, from plane-wave PAW DFT in our DFT code, in r²SCAN, PBEsol and LAK (the meta-GGA of Lebeda, Aschebrock and Kümmel), all on one structure. The junction's potential comes from a slab of 330 atoms, with about 15 Å or more of each crystal, k-points that span 38 Å or more, a Gaussian smearing of 0.1 eV and no search for lower electronic states. Each crystal's potential comes from a bulk run of its own. The plane waves fade out smoothly around 480 eV in r²SCAN, 360 eV in PBEsol and 570 eV in LAK. The conductance per area, G, is averaged over the electrons' energies at 300 K, with the atoms at rest, and is summed over 62 inequivalent k-points in r²SCAN, on a fixed mesh of 12×10. With G₁ and G₂ the perfect crystals' ballistic conductances, the specific resistance is 1/G − (1/G₁ + 1/G₂)/2, a formula that takes the arriving electrons' directions to be randomised. 1 fΩ m² is 10⁻¹⁵ Ω m².", "adhesion": "The work of adhesion parts two materials. A bare lead is left with a perfect, pure face, for which any atoms come from or go to its bulk. Each half keeps the stack's plane lattice, and was shaken and relaxed by r²SCAN, with no search for reconstructions. The energies are single points with 16 k-points and 0.15 eV of smearing, extrapolated to none, each with a search for lower electronic states, which tries other magnetic orders in r²SCAN only. PBEsol and RPBE use r²SCAN's structures, scaled evenly to their own mean volume of the two leads."}, "checks_and_errors": {"resistance": "This method missed its lab check. On sharp joins of 27 pairs of elemental metals, the main method differed from the resistances measured in cold, mostly sputtered multilayers by a factor of 1.8 on average, with 16 too high, and several off by over threefold. A magnet counted by a quarter of the sum of its two spins' resistances. Without the 4 pairs that mix most in those samples the mean factor was 1.6. Where two pairs' measurements differ by over 75%, it ordered them rightly 83% of the time. Through a layer of h-BN it was many orders of magnitude under the one measurement, whose transferred sheet may not have been in clean contact. We found no usable measurement for a conducting liner, a residue or a compound's join. As a second code, SIESTA with TBtrans repeated 88 of our smaller junctions in PBEsol, on the same structures and by the same formula. Of those, 53 had a liner or residue, and 81 were drawn at random. It gave no result on 2 more. It hadn't finished 2 more. Our DFT code's whole resistance differed from SIESTA's by a median 1.9%, and by at most 17%.", "adhesion": "Works of adhesion missed our lab check, on 12 similar pairs, nearly all with Cu. Clean cells at 0 K differed from the measurements, most of which were made hot, by 99% of their size on average (10 too high).", "our_tests_of_these_stacks": "In 12 stacks, longer leads with refined k-points moved the resistance by under 4%, but by 9% through graphene. In eight, denser k-points moved the work by under 1%. Relaxing 4 Å more of each lead moved the work by up to 3%, and the resistance by up to 4% in six joins and by 5, 9 and 21% through three crystalline films. In 12 joins drawn at random, a search of twice the effort from another seed found a form over 0.01 J/m² lower once, by 0.02 J/m². Another orientation can change both values far more. ", "limits": "A real join is often rough, mixed or contaminated. A small repeat has no widely spaced misfit dislocations, and fixes the crystals' orientation and strain."}, "layers_in_r²SCAN": {"lower Mo": {"crystal": "bcc", "surface_cells": 15, "principal_strains_in_the_plane_percent": [0.9, -1.3], "strain_along_the_normal_percent": 0.3}, "upper NiAl": {"crystal": "CsCl type", "surface_cells": 9, "principal_strains_in_the_plane_percent": [1.3, -0.9], "strain_along_the_normal_percent": -0.3, "least_angle_between_its_closest_rows_and_those_of_the_crystal_below_deg": 23}, "atoms_added_to_the_lower_and_the_upper_lead's_perfect_face": [0, 0]}, "resistance": {"by_method": {"r²SCAN": {"specific_resistance_fOhm_m2": 1.36, "conductance_per_fOhm_m2": 0.4385, "perfect_crystal's_ballistic_conductance_per_fOhm_m2": {"lower Mo": 1.16, "upper NiAl": 1.02}, "percent_of_channels_reflected": {"lower Mo": 62.2, "upper NiAl": 57.0}, "percent_that_must_reflect_for_want_of_a_channel_at_the_same_wavevector_of_this_cell": {"lower Mo": 13.0, "upper NiAl": 1.0}, "change_in_the_resistance_on_every_other_k_point_percent": 1.2}, "PBEsol": {"specific_resistance_fOhm_m2": 1.32, "conductance_per_fOhm_m2": 0.4494, "perfect_crystal's_ballistic_conductance_per_fOhm_m2": {"lower Mo": 1.2, "upper NiAl": 1.02}, "percent_of_channels_reflected": {"lower Mo": 62.7, "upper NiAl": 56.1}, "percent_that_must_reflect_for_want_of_a_channel_at_the_same_wavevector_of_this_cell": {"lower Mo": 15.0, "upper NiAl": 1.0}, "change_in_the_resistance_on_every_other_k_point_percent": 1.2}, "LAK": {"specific_resistance_fOhm_m2": 1.41, "conductance_per_fOhm_m2": 0.4259, "perfect_crystal's_ballistic_conductance_per_fOhm_m2": {"lower Mo": 1.11, "upper NiAl": 1.02}, "percent_of_channels_reflected": {"lower Mo": 61.6, "upper NiAl": 58.3}, "percent_that_must_reflect_for_want_of_a_channel_at_the_same_wavevector_of_this_cell": {"lower Mo": 10.0, "upper NiAl": 2.0}, "change_in_the_resistance_on_every_other_k_point_percent": 1.0}}, "range_across_methods_as_percent_of_their_mean": 6.3, "what_it_adds_to_a_via_of_10_by_10_nm_in_r²SCAN_ohm": 13.6, "specific_resistance_if_the_join_scattered_every_electron_at_random_from_r²SCAN's_leads_fOhm_m2": 0.92}, "adhesion": {"lower Mo | upper NiAl": {"work_of_adhesion_J_m2": {"r²SCAN": 3.56, "PBEsol": 3.73, "RPBE": 2.97}, "work_functions_of_the_parted_faces_in_r²SCAN_eV": {"lower half": 4.54, "upper half": 4.83}}}, "other_low_forms": [{"r²SCAN_energy_over_the_given_form_J_m2": 0.02, "r²SCAN_specific_resistance_fOhm_m2": 1.35}], "with_copper_for_comparison": {"Cu(111) | Mo(110)": {"specific_resistance_fOhm_m2": {"r²SCAN": 1.46, "PBEsol": 1.39, "LAK": 1.53}, "work_of_adhesion_J_m2": {"r²SCAN": 3.58, "PBEsol": 3.82, "RPBE": 2.85}}, "Cu(111) | NiAl(110)": {"specific_resistance_fOhm_m2": {"r²SCAN": 0.364, "PBEsol": 0.358, "LAK": 0.374}, "work_of_adhesion_J_m2": {"r²SCAN": 2.78, "PBEsol": 2.93, "RPBE": 2.12}}}, "bonds_and_charges_in_r²SCAN": {"lower Mo | upper NiAl": {"spacing_of_the_two_first_layers_A": 2.31, "their_ranges_of_heights_A": [0.06, 0.45], "pairs_of_the_two_materials": {"Mo-Al": {"shortest_A": 2.55, "within_3.19_A": {"per_nm2": 21.0, "mean_A": 2.81}}, "Mo-Ni": {"shortest_A": 2.5, "within_3.3_A": {"per_nm2": 25.8, "mean_A": 2.86}}}, "atoms_at_the_interface": {"lower Mo": {"Mo": {"atoms": 15, "mean_bader_charge_e": -0.07}}, "upper NiAl": {"Ni": {"atoms": 9, "mean_bader_charge_e": -1.54}, "Al": {"atoms": 9, "mean_bader_charge_e": 1.68}}}}, "the leads' deeper relaxed planes": {"lower Mo": {"Mo": {"atoms": 30, "mean_bader_charge_e": 0.02}}, "upper NiAl": {"Ni": {"atoms": 18, "mean_bader_charge_e": -1.94}, "Al": {"atoms": 18, "mean_bader_charge_e": 1.92}}}, "net_bader_charge_e_per_nm2": {"lower Mo": -0.7, "upper NiAl": 0.7}}, "structure": {"about": "The relaxed slab. Its first 30 atoms and its next 36 are perfect crystal, which the lower and the upper lead continue.", "cell_A": [[9.4752, 0.0, 0.0], [-4.9534, 11.0648, 0.0], [0.0, 0.0, 33.0]], "atoms_A": [["Mo", 3.158, 0.0, 8.734], ["Mo", -3.331, 8.852, 8.734], ["Mo", 4.608, 6.639, 8.734], ["Mo", 3.072, 4.426, 8.734], ["Mo", 1.536, 2.213, 8.734], ["Mo", 0.0, 0.0, 8.734], ["Mo", 2.986, 8.852, 8.734], ["Mo", 1.45, 6.639, 8.734], ["Mo", -0.086, 4.426, 8.734], ["Mo", 7.853, 2.213, 8.734], ["Mo", 6.317, 0.0, 8.734], ["Mo", -0.173, 8.852, 8.734], ["Mo", -1.709, 6.639, 8.734], ["Mo", 6.23, 4.426, 8.734], ["Mo", 4.694, 2.213, 8.734], ["Mo", 1.579, 0.0, 6.5], ["Mo", 4.565, 8.852, 6.5], ["Mo", 3.029, 6.639, 6.5], ["Mo", 1.493, 4.426, 6.5], ["Mo", -0.043, 2.213, 6.5], ["Mo", 7.896, 0.0, 6.5], ["Mo", 1.406, 8.852, 6.5], ["Mo", -0.13, 6.639, 6.5], ["Mo", -1.666, 4.426, 6.5], ["Mo", 6.274, 2.213, 6.5], ["Mo", 4.738, 0.0, 6.5], ["Mo", -1.752, 8.852, 6.5], ["Mo", 6.187, 6.639, 6.5], ["Mo", 4.651, 4.426, 6.5], ["Mo", 3.115, 2.213, 6.5], ["Ni", 3.947, 2.597, 23.792], ["Ni", 2.296, 6.285, 23.792], ["Ni", 0.645, 9.973, 23.792], ["Ni", 6.555, 3.826, 23.792], ["Ni", 4.904, 7.514, 23.792], ["Ni", 8.206, 0.138, 23.792], ["Ni", -0.312, 5.055, 23.792], ["Ni", -1.963, 8.744, 23.792], ["Ni", 1.339, 1.367, 23.792], ["Al", 4.426, 5.055, 23.792], ["Al", 2.775, 8.744, 23.792], ["Al", 6.077, 1.367, 23.792], ["Al", -2.442, 6.285, 23.792], ["Al", -4.093, 9.973, 23.792], ["Al", -0.79, 2.597, 23.792], ["Al", 0.167, 7.514, 23.792], ["Al", 3.469, 0.138, 23.792], ["Al", 1.818, 3.826, 23.792], ["Ni", 3.122, 4.441, 25.812], ["Ni", 1.471, 8.129, 25.812], ["Ni", 4.773, 0.752, 25.812], ["Ni", 5.73, 5.67, 25.812], ["Ni", 4.079, 9.358, 25.812], ["Ni", 7.381, 1.982, 25.812], ["Ni", -1.137, 6.9, 25.812], ["Ni", -2.789, 10.588, 25.812], ["Ni", 0.514, 3.211, 25.812], ["Al", 3.6, 6.9, 25.812], ["Al", 1.949, 10.588, 25.812], ["Al", 5.251, 3.211, 25.812], ["Al", -3.267, 8.129, 25.812], ["Al", 0.035, 0.752, 25.812], ["Al", -1.616, 4.441, 25.812], ["Al", -0.659, 9.358, 25.812], ["Al", 2.643, 1.982, 25.812], ["Al", 0.992, 5.67, 25.812], ["Mo", 7.981, 0.005, 15.409], ["Mo", 1.383, 8.896, 15.415], ["Mo", -0.126, 6.669, 15.396], ["Mo", -1.698, 4.421, 15.451], ["Mo", 6.271, 2.167, 15.394], ["Mo", -0.186, 11.021, 15.421], ["Mo", -1.814, 8.848, 15.41], ["Mo", 6.145, 6.64, 15.436], ["Mo", 4.659, 4.489, 15.404], ["Mo", 3.263, 2.239, 15.391], ["Mo", 1.589, 0.037, 15.419], ["Mo", 4.559, 8.809, 15.418], ["Mo", 2.885, 6.615, 15.391], ["Mo", 1.478, 4.369, 15.406], ["Mo", -0.003, 2.221, 15.431], ["Mo", 6.322, -0.001, 13.186], ["Mo", -0.177, 8.852, 13.188], ["Mo", -1.711, 6.638, 13.202], ["Mo", 6.239, 4.43, 13.21], ["Mo", 4.696, 2.22, 13.196], ["Mo", 3.157, 0.0, 13.201], ["Mo", -3.334, 8.849, 13.205], ["Mo", 4.6, 6.635, 13.186], ["Mo", 3.071, 4.427, 13.177], ["Mo", 1.545, 2.217, 13.189], ["Mo", 0.004, 0.003, 13.204], ["Mo", 2.987, 8.851, 13.201], ["Mo", 1.446, 6.631, 13.196], ["Mo", -0.093, 4.419, 13.208], ["Mo", 7.857, 2.212, 13.2], ["Mo", 4.739, 0.002, 10.967], ["Mo", -1.756, 8.853, 10.97], ["Mo", 6.185, 6.639, 10.969], ["Mo", 4.651, 4.424, 10.963], ["Mo", 3.121, 2.209, 10.969], ["Mo", 1.583, -0.003, 10.966], ["Mo", 4.562, 8.855, 10.966], ["Mo", 3.023, 6.643, 10.968], ["Mo", 1.492, 4.428, 10.964], ["Mo", -0.04, 2.212, 10.968], ["Mo", 7.901, -0.002, 10.969], ["Mo", 1.406, 8.85, 10.966], ["Mo", -0.135, 6.639, 10.964], ["Mo", -1.666, 4.426, 10.976], ["Mo", 6.279, 2.213, 10.963], ["Ni", 1.625, 8.027, 17.753], ["Ni", 4.623, 0.869, 17.751], ["Ni", 3.096, 4.424, 17.555], ["Ni", 3.919, 9.428, 17.757], ["Ni", 7.556, 2.068, 17.574], ["Ni", 5.815, 5.562, 17.742], ["Ni", -2.629, 10.537, 17.745], ["Ni", 0.451, 3.307, 17.74], ["Ni", -1.33, 6.843, 17.597], ["Al", 1.792, 10.685, 17.676], ["Al", 5.248, 3.184, 17.714], ["Al", 3.796, 6.892, 17.757], ["Al", 0.061, 0.675, 17.706], ["Al", -1.592, 4.452, 18.002], ["Al", -3.317, 8.223, 17.698], ["Al", 2.455, 1.974, 17.794], ["Al", 0.993, 5.717, 17.717], ["Al", -0.524, 9.256, 17.671], ["Ni", 0.643, 9.972, 19.728], ["Ni", 3.929, 2.585, 19.756], ["Ni", 2.319, 6.303, 19.749], ["Ni", 8.181, 0.133, 19.727], ["Ni", 6.501, 3.808, 19.823], ["Ni", 4.916, 7.543, 19.78], ["Ni", 1.318, 1.337, 19.796], ["Ni", -0.25, 5.083, 19.834], ["Ni", -1.946, 8.75, 19.722], ["Al", 6.079, 1.382, 19.701], ["Al", 4.414, 5.045, 19.719], ["Al", 2.767, 8.748, 19.782], ["Al", -0.785, 2.581, 19.77], ["Al", -2.449, 6.302, 19.775], ["Al", -4.094, 9.976, 19.723], ["Al", 1.827, 3.839, 19.728], ["Al", 0.162, 7.506, 19.701], ["Al", 3.477, 0.135, 19.78], ["Ni", 4.772, 0.749, 21.789], ["Ni", 3.124, 4.441, 21.751], ["Ni", 1.471, 8.135, 21.79], ["Ni", 7.362, 1.981, 21.759], ["Ni", 5.724, 5.668, 21.789], ["Ni", 4.081, 9.355, 21.79], ["Ni", 0.519, 3.214, 21.79], ["Ni", -1.119, 6.902, 21.763], ["Ni", -2.794, 10.591, 21.787], ["Al", 5.231, 3.203, 21.791], ["Al", 3.605, 6.899, 21.779], ["Al", 1.945, 10.592, 21.767], ["Al", -1.616, 4.441, 21.786], ["Al", -3.252, 8.134, 21.776], ["Al", 0.015, 0.747, 21.78], ["Al", 1.017, 5.682, 21.793], ["Al", -0.658, 9.356, 21.765], ["Al", 2.64, 1.984, 21.782]]}, "run_times": ["r²SCAN relaxation of a bulk crystal, in our DFT code, 2 runs (1 to 2 atoms): 5 to 6 s each on 8 vCPUs (AMD EPYC).", "r²SCAN relaxation of the bulk crystals on their common plane lattice, in our DFT code (2 atoms): 97 s on 16 vCPUs (AMD EPYC).", "search for the stack's forms with the learned potentials PET-MAD-XS and PET-MAD, 2 runs (165 atoms): 546 to 698 s each on 16 vCPUs (AMD EPYC).", "r²SCAN relaxation of the stack, in our DFT code, 4 runs (163 to 165 atoms): 303 to 1,399 s each on 32 vCPUs (AMD EPYC, Intel Xeon).", "r²SCAN single point of a strained bulk crystal, in our DFT code (2 atoms): 40 s on 16 vCPUs (AMD EPYC).", "r²SCAN single point, in our DFT code, 2 runs (165 atoms): 83 to 86 s each on one H100.", "r²SCAN relaxation of one of the parted halves, in our DFT code, 2 runs (75 to 90 atoms): 88 to 432 s each on 16 vCPUs (AMD EPYC, Intel Xeon).", "r²SCAN single point, in our DFT code, 2 runs (75 to 90 atoms): 1,257 to 4,406 s each on 16 vCPUs (AMD EPYC, Intel Xeon).", "PBEsol relaxation of a bulk crystal, in our DFT code (1 atoms): 5 s on 16 vCPUs (AMD EPYC).", "PBEsol relaxation of a bulk crystal, in our DFT code (2 atoms): 8 s on 8 vCPUs (AMD EPYC).", "PBEsol single point, in our DFT code, 2 runs (75 to 90 atoms): 830 to 880 s each on 16 vCPUs (AMD EPYC, Intel Xeon).", "RPBE relaxation of a bulk crystal, in our DFT code (1 atoms): 4 s on 16 vCPUs (AMD EPYC).", "RPBE relaxation of a bulk crystal, in our DFT code (2 atoms): 11 s on 8 vCPUs (AMD EPYC).", "RPBE single point, in our DFT code, 2 runs (75 to 90 atoms): 550 to 807 s each on 16 vCPUs (AMD EPYC, Intel Xeon).", "PBEsol single point, in our DFT code (165 atoms): 42 s on one H100.", "RPBE single point, in our DFT code (165 atoms): 42 s on one H100.", "r²SCAN transmission in our DFT code, 2 runs (330 atoms): 274 to 287 s each on one H100.", "PBEsol transmission in our DFT code (330 atoms): 159 s on one H100.", "LAK transmission in our DFT code (330 atoms): 332 s on one H100."]}